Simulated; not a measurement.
{"formula": "SrV2O6", "space_group": "Pnma", "property": "effective masses", "method": {"name": "r²SCAN without spin–orbit coupling or phonons, as the bare bands' conductivity masses, averaged over each edge's carriers at 300 K", "program": "The DFT code and BoltzTraP2 26.3.1"}, "notes": ["A carrier's mass is the harmonic mean over directions.", "The distance to the next band is the least at one k-point, among the states within 0.1 eV of the edge.", "Values are capped at 50 mₑ. A heavier mass is only rough, and the interpolation's noise can make it far too light.", "Coordinates of k are in the reciprocal axes of the conventional cell.", "The remaining notes are on the crystal's structure and ground state.", "In our tests on thirteen oxides of pentavalent V, the gap in r²SCAN was from 13% narrower than the measured one to 30% wider, and more often wider."], "caution": "Some of these results are doubtful; see the notes after them.", "values": {"electron_mass_mₑ": 10, "electron_masses_by_direction_mₑ": {"along b": 3.8, "along a": 36, "along c": "over 50"}, "electron_density_of_states_mass_mₑ": 15, "effective_density_of_conduction_states_at_300_K_per_cm3": 1.4e+21, "conduction_bottom_at": "near k = (0, 0.43, 0)", "distance_to_the_next_conduction_band_eV": 0.0, "hole_mass_mₑ": 9.1, "hole_masses_by_direction_mₑ": {"along b": 8.2, "along c": 9.1, "along a": 10}, "hole_density_of_states_mass_mₑ": 13, "effective_density_of_valence_states_at_300_K_per_cm3": 1.2e+21, "valence_top_at": "near k = (0, 0.28, 0)", "distance_to_the_next_valence_band_eV": 0.0}, "structure": {"cell": {"a": 9.689, "b": 3.646, "c": 12.715}, "sites": [["Sr", "4c", 0.1338, 0.25, 0.1175], ["V", "4c", 0.0025, 0.25, 0.6324], ["V", "4c", 0.2427, 0.25, 0.4067], ["O", "4c", 0.0336, 0.25, 0.404], ["O", "4c", 0.1711, 0.25, 0.608], ["O", "4c", 0.2817, 0.25, 0.2842], ["O", "4c", 0.3078, 0.25, 0.9307], ["O", "4c", 0.3927, 0.25, 0.4751], ["O", "4c", 0.4744, 0.25, 0.7401]], "relaxed_in": "r²SCAN", "starting_structure": "a measured one from the Crystallography Open Database"}, "ground_state": {"method": "r²SCAN", "program": "dft", "energy_above_hull_meV_per_atom": 0, "magnetic_order": "none"}, "notes_on_the_results": {"notes": ["Electrons, whose edge lies at a point near k = (0, 0.43, 0): 3.78 mₑ along b, 36.3 along a and 120 along c, with a harmonic mean of 9.98. Their density-of-states mass, with all bands and valleys, is 14.9 mₑ. At the edge's own wavevector, the next band lies 0.03 eV higher. Among the states within 0.1 eV of the edge, that vertical distance falls to zero."], "on_the_method": {"known_error": "We have no test on bands as narrow as its electrons' and holes', whose masses depend strongly on the functional, and whose real carriers often hop as small polarons."}}, "run_times": {"this_property": ["r²SCAN single point with band energies, 5 runs (36 atoms, 20 k-points): from 11 s (bands at 36 k-points) to 1.9 min (bands at 320 k-points) on 16 vCPUs, summing to 5.1 min.", "r²SCAN single point with band energies (36 atoms, 20 k-points, bands at 2 k-points): 38 s on 4 vCPUs (AMD EPYC).", "BoltzTraP2, band interpolation and Boltzmann transport (36 atoms, 24 bands, 454 irreducible k-points): 9 s on 4 vCPUs (Intel Xeon).", "Together these used 85 vCPU-minutes."]}}